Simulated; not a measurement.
{"formula": "AlTi4N3", "space_group": "P6_3/mmc", "property": "the optical frequencies, with the atoms that move in each", "method": {"name": "lattice dynamics at Γ, starting from the crystal as relaxed in r²SCAN", "program": "our DFT code", "run_in": "r²SCAN", "as_run": ["Our DFT code calculated the vibrations at Γ by perturbation theory in r²SCAN, for the relaxed crystal."], "in_general": "The harmonic frequencies at the zone centre of the primitive cell are calculated in the ground state's own method and magnetic order, for a metal or an insulator. They leave out the longitudinal shift, anharmonicity and the rest of the zone, so they can't show that a crystal is stable. Against 15 or more crystals' measurements, r²SCAN's and HSE06's highest frequency was typically 2 or 3% off, more if soft. Our DFT code gives the force constants, or VASP the forces on displaced atoms, from which our own scripts take them. The scripts impose the crystal's symmetry and the acoustic sum rule, and find the modes."}, "notes": ["Our DFT code calculated the vibrations at Γ by perturbation theory in r²SCAN, for the relaxed crystal."], "values": {"lowest_optical_vibration_at_Γ_in_cm⁻¹": 70, "highest_vibration_at_Γ_without_the_longitudinal_shift_in_cm⁻¹": 613}, "structure": {"cell": {"a": 2.98, "c": 23.405}, "sites": [["Al", "2c", "1/3", "2/3", 0.25], ["Ti", "4e", 0, 0, 0.1544], ["Ti", "4f", "1/3", "2/3", 0.0539], ["N", "2a", 0, 0, 0], ["N", "4f", "1/3", "2/3", 0.6052]], "relaxed_in": "r²SCAN", "starting_structure": "a measured one from the Crystallography Open Database"}, "notes_on_the_results": {"notes": ["Optical vibrations at Γ in cm⁻¹, each with the element that has the largest share of its kinetic energy: 70 (×2, 81% Ti), 99 (×2, 63% Ti), 106 (81% Ti), 143 (×2, 88% Ti), 158 (66% Ti), 162 (×2, 62% Al), 187 (×2, 61% Al), 212 (×2, 97% Ti), 218 (×2, 71% Ti), 228 (88% Ti), 233 (×2, 100% Ti), 233 (×2, 90% Ti), 282 (49% Al), 339 (61% Al), 349 (96% Ti), 382 (59% Ti), 405 (100% Ti), 413 (87% Ti), 499 (×2, 89% N), 499 (×2, 89% N), 559 (82% N), 560 (82% N), 572 (88% N), 575 (88% N), 580 (×2, 89% N), 581 (×2, 89% N), 591 (×2, 88% N), 592 (×2, 88% N), 604 (95% N), 613 (95% N).", "Each element's frequency in cm⁻¹, if one of its atoms moved in every primitive cell, all in step, with the other atoms held, as a root mean square over sites and directions: Al 229, Ti 272 and N 535. That leaves out the forces between an atom and its own copies, the nearest 3.0 Å away, so an atom that moved alone could be far faster. The root mean square of all the frequencies at Γ, with the three acoustic ones as zero, is 389 cm⁻¹."]}, "run_times": {"this_calculation": ["Our DFT code, r²SCAN DFPT Γ-point phonons with their ground state (16 atoms, 867 k-points): 10 min on 16 vCPUs (AMD EPYC)."]}}